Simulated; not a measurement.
{"formula": "Cu(NH3)Cl", "space_group": "I2_13", "property": "spin–orbit splittings at the band edges", "method": {"name": "r²SCAN with spin–orbit coupling", "program": "dft", "known_error": "In our tests on 11 semiconductors with no atom heavier than tellurium, r²SCAN's split-off energies were typically 5% under the measured ones (in Carrier and Wei, arXiv:cond-mat/0403409), while its gaps are usually too narrow, and its spin splittings have had only one test against measurement (Sakano et al., arXiv:1205.3005)."}, "notes": ["The bands, and so the gap, were made self-consistent with spin–orbit coupling, with no atom moved.", "The remaining notes are on the crystal's structure and ground state.", "r²SCAN binds monovalent Cu in halides too weakly against divalent Cu and the metal, by 0.3 to 0.5 eV for each Cu atom in our tests against measurement. So it makes the real CuCl, CuBr and CuI unstable, and halides with less Cu too stable.", "r²SCAN+rVV10 puts Cu's and Ag's filled d levels too high, so such a compound's gap is typically 0.6 to 1.1 eV too narrow, and can close."], "caution": "The crystal's structure or ground state is in some doubt; see the notes after the results.", "values": {"r²SCAN_gap_without_the_coupling_eV": 2.51, "r²SCAN_gap_with_the_coupling_eV": 2.5, "valence_top_at": "H", "conduction_bottom_at": "Γ", "valence_spin_splitting_meV": 0, "valence_spin_splitting_coefficient_α_eV_Å": "under 0.05", "conduction_spin_splitting_meV": 0, "conduction_spin_splitting_coefficient_α_eV_Å": "under 0.05"}, "structure": {"cell": {"a": 8.26}, "sites": [["Cu", "8a", 0.3718, 0.3718, 0.3718], ["N", "8a", 0.2404, 0.2404, 0.2404], ["H", "24c", 0.1609, 0.3075, 0.1732], ["Cl", "8a", 0.0183, 0.0183, 0.0183]], "relaxed_in": "r²SCAN+rVV10", "starting_structure": "a measured one from the Crystallography Open Database"}, "ground_state": {"method": "r²SCAN+rVV10", "program": "dft", "energy_above_hull_meV_per_atom": 50, "magnetic_order": "none"}, "notes_on_the_results": {"notes": ["Without the coupling, neither edge is a threefold level that lies clear of the other bands, so no split-off energy is given.", "Spins at the valence edge: the band's two branches lie within 1 meV of each other. Near H they have no splitting that is linear in k, or one with a coefficient under 0.05 eV Å.", "Spins at the conduction edge: the band's two branches lie within 1 meV of each other. Near Γ they have no splitting that is linear in k, or one with a coefficient under 0.05 eV Å.", "The remaining notes are on the crystal's structure and ground state.", "Its volume ends 5% smaller than in the measured structure from which it began, which is beyond the usual error."]}, "run_times": {"this_property": ["r²SCAN single point, 2 runs (24 atoms): 8 s (32 k-points) and 9 s (6×6×6 k-mesh) on 4 vCPUs.", "r²SCAN single point with band energies, 3 runs (24 atoms, 32 k-points): from 6 s (bands at 4 k-points) to 16 s (bands at 21 k-points) on 4 vCPUs (Intel Xeon), summing to 36 s.", "r²SCAN+SOC single point with band energies (24 atoms, 32 k-points, with a search for the band edges over many further k-points): 24 s on 16 vCPUs (AMD EPYC).", "Together these used 9.9 vCPU-minutes."]}}